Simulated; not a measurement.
{"subject": "Diffusion of Mg in place of Ti, with one Ti vacancy, along the (131) twin boundary of TiSi2 (C54)", "series": ["Vacancies, alone or with a guest, diffusing along the (131) twin boundary of TiSi2 (C54), in which the moving element changes", "Diffusion of Mg in place of Ti, with one Ti vacancy, along grain boundaries of TiSi2 (C54), in which the boundary changes"], "method": "Plane-wave PAW r²SCAN, at a cutoff of 360 eV, with no spin–orbit coupling, zero-point energy, tunnelling or entropy. The periodic cell has 144 sites and one defect, 8.3 Å from its images. Its size is fixed, as are the atoms at its second boundary, 13.7 Å away. The perfect crystal's cell has 96 sites, and meshes that are about as dense. A learned potential proposed the defect's forms and the hops between them, some of several atoms at once, within about 4.5 Å of the boundary. An optimiser of ours then relaxed on r²SCAN's forces the forms that might be lowest, and the forms and saddles of the lowest routes, aiming at 0.03 eV/Å, on 5 k-points and with a Gaussian smearing of 0.25 eV. Those runs had no spin. It passed by those of the host's hops that the potential, corrected by the case's DFT results, put about 0.3 eV or more under their route's top. For some lesser hop it found only a path that stays under the route's top, and no saddle. Hops in which atoms pass from site to site in a ring round the cell, or that take an antisite about half its width from the rest of the defect, were left out. Each relaxed hop was traced from end to end, in steps that move no atom by more than about 1 Å, so a short one may have no points but its ends and its top. No frequencies were calculated. Each energy is a single point on 27 k-points, with a search for lower electronic states, extrapolated from a smearing of 0.15 eV. There the program solves a few k-points and interpolates to the rest, and the search's trials take a coarser mesh. The other methods are such single points on r²SCAN's deciding structures, on 27 k-points, scaled to their own volume of TiSi2: PBEsol (330 eV, lengths × 0.996) and RPBE (330 eV, lengths × 1.0114). Lengths, charges and moments are r²SCAN's. A route is a chain of hops that carries Mg on without end, at least partly along the named direction, and its migration barrier is its highest point over that defect's lowest form. A guest and its vacancy or extra atom travel together, within about half the cell's width, so routes on which they part are left out. Of the host's atoms only Ti was sent from site to site, so forms and routes with antisites weren't sought, though any that turned up count. They could raise or lower the barrier. Each migration barrier counts from the lowest state in its own cell, so where the boundary binds the mover it can have a higher one than the crystal and still carry more.", "known_errors": "In random cases without a gap, a second search, twice as hard and on another potential, changed the easiest direction's value by 0.03 eV on average (2% of the mean value), and by over 0.1 eV in 4 of 32, and the other direction's by 0.02 eV on average (1% of the mean value), and by over 0.1 eV in 3 of 32. In tests, mostly of metals' grain boundaries, a new search in a cell of about twice the area changed the easiest direction's value by 0.15 eV on average (8% of the mean value), and by over 0.1 eV in 7 of 12, and the other direction's by 0.13 eV on average (6% of the mean value), and by over 0.1 eV in 3 of 11. One ordered boundary or interface at 0 K isn't a real one, which is more disordered and has many routes. ", "lab_check": "Too few measurements could be compared to pass or fail our migration barriers in conducting compounds. The mean error of r²SCAN was 1.56 eV for 3 loosely measured activation energies of guests in films of TiN (205% of their size, with all of ours too high). Such measurements disagree widely, and a film may have open gaps between its grains.", "clean_boundary": {"method": "r²SCAN", "crystal": "C54", "disorientation_deg": 66.71, "energy_J_m2": 0.543, "excess_volume_A": -0.03, "work_of_separation_J_m2": 3.09, "roomiest_hole_radius_A": 1.89, "roomiest_hole_radius_in_the_bulk_A": 1.74, "repeat_in_coincidence_cells": 1, "found_by": "A search of 1,175 trials on interatomic potentials, ranked by the learned PET-MAD, varied the grains' slide, the boundary's number of atoms and its repeat, at the crystal's composition. r²SCAN relaxed the lowest candidates, and this is the lowest of those that ended soundly, or the simplest that ties with it."}, "doubts": ["At the boundary a lone Ti vacancy's lowest route passes through antisites in r²SCAN. Those weren't sought systematically beside the guest, so the guest's barrier may be too high, and its values don't compare with that vacancy's.", "Some of these results are doubtful; see the notes after them."], "in_the_perfect_crystal": [{"defect": "Mg in place of Ti, with one Ti vacancy", "searched": {"PET-MAD": {"starts": 30, "forms": 16, "paths": 119}, "r²SCAN": {"forms": 10, "paths": 3, "further_tops_looked_at": 17}}, "forms": [{"form": "A", "Mg": {"neighbours_A": {"Si": [2.64, 2.64, 2.64, 2.64, 2.85, 2.85, 2.85, 2.85, 2.89, 2.9], "Ti": [3.19, 3.2, 3.2, 3.2]}, "next_atom_beyond_those_A": 4.17, "Voronoi_volume_A3": 15.5, "from_the_nearest_Ti_site_A": 0.0, "Bader_charge_e": 1.62}, "emptiest_Ti_site_before_it_was_emptied": {"neighbours_A": {"Si": [2.55, 2.55, 2.55, 2.55, 2.74, 2.74, 2.74, 2.74, 2.78, 2.78], "Ti": [3.19, 3.19, 3.19, 3.19]}, "next_atom_beyond_those_A": 4.18, "Voronoi_volume_A3": 14.0}, "nearest_atom_to_that_site_now_A": 2.4, "Mg_to_that_A": 8.52, "over_the_lowest_form_eV": {"r²SCAN": 0.0}}, {"form": "B", "Mg": {"neighbours_A": {"Si": [2.62, 2.63, 2.64, 2.64, 2.82, 2.85, 2.87, 2.88, 2.91, 2.92], "Ti": [3.16, 3.17, 3.19, 3.28]}, "next_atom_beyond_those_A": 4.13, "Voronoi_volume_A3": 15.5, "from_the_nearest_Ti_site_A": 0.06, "Bader_charge_e": 1.62}, "emptiest_Ti_site_before_it_was_emptied": {"neighbours_A": {"Si": [2.55, 2.55, 2.55, 2.55, 2.74, 2.74, 2.74, 2.74, 2.78, 2.78], "Ti": [3.19, 3.19, 3.19, 3.19]}, "next_atom_beyond_those_A": 4.18, "Voronoi_volume_A3": 14.0}, "nearest_atom_to_that_site_now_A": 2.3, "Mg_to_that_A": 4.59, "over_the_lowest_form_eV": {"r²SCAN": 0.0}}, {"form": "C", "Mg": {"neighbours_A": {"Si": [2.63, 2.64, 2.64, 2.67, 2.81, 2.85, 2.86, 2.87, 2.88, 2.89], "Ti": [3.16, 3.18, 3.2]}, "next_atom_beyond_those_A": 4.15, "Voronoi_volume_A3": 15.7, "from_the_nearest_Ti_site_A": 0.04, "Bader_charge_e": 1.62}, "emptiest_Ti_site_before_it_was_emptied": {"neighbours_A": {"Si": [2.55, 2.55, 2.55, 2.55, 2.74, 2.74, 2.74, 2.74, 2.78, 2.78], "Ti": [3.19, 3.19, 3.19, 3.19]}, "next_atom_beyond_those_A": 4.18, "Voronoi_volume_A3": 14.0}, "nearest_atom_to_that_site_now_A": 2.42, "Mg_to_that_A": 3.21, "over_the_lowest_form_eV": {"r²SCAN": 0.02}}, {"form": "D", "Mg": {"neighbours_A": {"Si": [2.62, 2.66, 2.67, 2.78, 2.81, 2.83, 2.84, 2.86, 2.91, 2.93], "Ti": [3.15, 3.16, 3.21, 3.27]}, "next_atom_beyond_those_A": 4.09, "Voronoi_volume_A3": 15.8, "from_the_nearest_Ti_site_A": 0.09, "Bader_charge_e": 1.62}, "emptiest_Ti_site_before_it_was_emptied": {"neighbours_A": {"Si": [2.55, 2.55, 2.55, 2.55, 2.74, 2.74, 2.74, 2.74, 2.78, 2.78], "Ti": [3.19, 3.19, 3.19, 3.19]}, "next_atom_beyond_those_A": 4.18, "Voronoi_volume_A3": 14.0}, "nearest_atom_to_that_site_now_A": 2.18, "Mg_to_that_A": 4.8, "over_the_lowest_form_eV": {"r²SCAN": 0.08}}], "main_hops": [{"hop": 1, "between_forms": ["D", "D"], "atoms_that_move_A": [["Mg", 4.72]], "Mg_at_the_top": {"neighbours_A": {"Si": [2.43, 2.54, 2.65, 2.73, 2.98, 2.99, 3.06], "Ti": [2.73, 2.92, 2.99]}, "next_atom_beyond_those_A": 3.3, "Voronoi_volume_A3": 18.3}, "top_over_its_two_ends_eV": {"r²SCAN": [3.39, 3.39]}, "top_over_the_lowest_form_eV": {"r²SCAN": 3.47}}, {"hop": 2, "between_forms": ["B", "D"], "atoms_that_move_A": [["Ti", 3.28]], "Ti_at_the_top": {"neighbours_A": {"Si": [2.38, 2.43, 2.45, 2.47]}, "next_atom_beyond_those_A": 3.0, "Voronoi_volume_A3": 17.8, "Bader_charge_e": 1.21}, "top_over_its_two_ends_eV": {"r²SCAN": [4.0, 3.92]}, "top_over_the_lowest_form_eV": {"r²SCAN": 4.0}}], "lowest_route_in_any_direction": {"hops_in_a_repeat": 8, "repeat_A": 4.88, "highest_hop": 2, "migration_barrier_eV": {"r²SCAN": 4.0, "PBEsol": 4.01, "RPBE": 3.72}}}], "at_the_boundary": [{"defect": "Mg in place of Ti, with one Ti vacancy", "searched": {"PET-MAD": {"starts": 128, "forms": 212, "paths": 884}, "r²SCAN": {"forms": 54, "paths": 43, "further_tops_looked_at": 25}}, "forms": [{"form": "A", "Mg": {"height_A": 1.83, "neighbours_A": {"Si": [2.63, 2.67, 2.74, 2.76, 2.84, 2.85, 2.85, 2.88, 2.91, 2.92, 3.38], "Ti": [3.14, 3.2, 3.22]}, "next_atom_beyond_those_A": 3.8, "Voronoi_volume_A3": 16.2, "from_the_nearest_Ti_site_A": 0.09, "Bader_charge_e": 1.62}, "emptiest_Ti_site_before_it_was_emptied": {"height_A": 1.81, "neighbours_A": {"Si": [2.49, 2.51, 2.57, 2.64, 2.7, 2.71, 2.73, 2.81, 2.83, 2.84]}, "next_atom_beyond_those_A": 3.13, "Voronoi_volume_A3": 14.3}, "nearest_atom_to_that_site_now_A": 2.01, "Mg_to_that_A": 4.8, "over_the_lowest_form_eV": {"r²SCAN": 0.0}}, {"form": "B", "Mg": {"height_A": 1.0, "neighbours_A": {"Si": [2.62, 2.62, 2.64, 2.66, 2.67, 2.73, 2.78, 2.8, 2.86, 3.4], "Ti": [3.04, 3.06, 3.18, 3.24]}, "next_atom_beyond_those_A": 4.06, "Voronoi_volume_A3": 15.1, "from_the_nearest_Ti_site_A": 0.12, "Bader_charge_e": 1.62}, "emptiest_Ti_site_before_it_was_emptied": {"height_A": 1.81, "neighbours_A": {"Si": [2.49, 2.51, 2.57, 2.64, 2.7, 2.71, 2.73, 2.81, 2.83, 2.84]}, "next_atom_beyond_those_A": 3.13, "Voronoi_volume_A3": 14.3}, "nearest_atom_to_that_site_now_A": 2.17, "Mg_to_that_A": 3.74, "over_the_lowest_form_eV": {"r²SCAN": 0.48}}, {"form": "C", "Mg": {"height_A": 0.99, "neighbours_A": {"Si": [2.59, 2.61, 2.61, 2.65, 2.71, 2.73, 2.75, 2.78, 2.83], "Ti": [3.08, 3.11, 3.17, 3.21]}, "next_atom_beyond_those_A": 3.38, "Voronoi_volume_A3": 15.0, "from_the_nearest_Ti_site_A": 0.09, "Bader_charge_e": 1.62}, "emptiest_Ti_site_before_it_was_emptied": {"height_A": 1.81, "neighbours_A": {"Si": [2.49, 2.51, 2.57, 2.64, 2.7, 2.71, 2.73, 2.81, 2.83, 2.84]}, "next_atom_beyond_those_A": 3.13, "Voronoi_volume_A3": 14.3}, "nearest_atom_to_that_site_now_A": 2.16, "Mg_to_that_A": 3.98, "over_the_lowest_form_eV": {"r²SCAN": 0.63}}, {"form": "D", "Mg": {"height_A": 1.87, "neighbours_A": {"Si": [2.58, 2.59, 2.67, 2.71, 2.73, 2.82, 2.86, 2.87, 2.88, 2.89], "Ti": [3.09, 3.15, 3.23]}, "next_atom_beyond_those_A": 3.41, "Voronoi_volume_A3": 15.4, "from_the_nearest_Ti_site_A": 0.07, "Bader_charge_e": 1.62}, "emptiest_Ti_site_before_it_was_emptied": {"height_A": 0.96, "neighbours_A": {"Si": [2.52, 2.57, 2.57, 2.59, 2.59, 2.65, 2.71, 2.74, 2.77]}, "next_atom_beyond_those_A": 3.11, "Voronoi_volume_A3": 14.2}, "nearest_atom_to_that_site_now_A": 2.02, "Mg_to_that_A": 3.76, "over_the_lowest_form_eV": {"r²SCAN": 0.68}}, {"form": "E", "Mg": {"height_A": 1.03, "neighbours_A": {"Si": [2.59, 2.64, 2.68, 2.7, 2.7, 2.71, 2.74, 2.77, 2.82], "Ti": [3.08, 3.11, 3.15, 3.17]}, "next_atom_beyond_those_A": 3.41, "Voronoi_volume_A3": 15.1, "from_the_nearest_Ti_site_A": 0.13, "Bader_charge_e": 1.61}, "emptiest_Ti_site_before_it_was_emptied": {"height_A": 1.34, "neighbours_A": {"Si": [2.5, 2.54, 2.55, 2.56, 2.6, 2.63, 2.69, 2.72, 2.78], "Ti": [3.11, 3.13, 3.16, 3.18, 3.25]}, "next_atom_beyond_those_A": 4.08, "Voronoi_volume_A3": 14.0}, "nearest_atom_to_that_site_now_A": 2.36, "Mg_to_that_A": 4.82, "over_the_lowest_form_eV": {"r²SCAN": 0.97}}, {"form": "F", "Mg": {"height_A": 0.39, "neighbours_A": {"Si": [2.62, 2.63, 2.68, 2.72, 2.78, 2.79, 2.83, 2.83, 2.86], "Ti": [3.13, 3.16, 3.25]}, "next_atom_beyond_those_A": 3.37, "Voronoi_volume_A3": 16.2, "from_the_nearest_Ti_site_A": 0.34, "Bader_charge_e": 1.61}, "antisites": ["Si on Ti, 4.7 Å from the empty site", "Ti on Si, 2.6 Å from the empty site"], "element_of_the_empty_site": "Ti", "emptiest_Ti_site_before_it_was_emptied": {"height_A": 1.34, "neighbours_A": {"Si": [2.5, 2.54, 2.55, 2.56, 2.6, 2.63, 2.69, 2.72, 2.78], "Ti": [3.11, 3.13, 3.16, 3.18, 3.25]}, "next_atom_beyond_those_A": 4.08, "Voronoi_volume_A3": 14.0}, "nearest_atom_to_that_site_now_A": 2.25, "Mg_to_that_A": 2.87, "host_atoms_well_off_their_sites": 2, "over_the_lowest_form_eV": {"r²SCAN": 3.21}}, {"form": "G", "Mg": {"height_A": 1.32, "neighbours_A": {"Si": [2.61, 2.66, 2.71, 2.74, 2.8, 2.84, 2.87, 2.88], "Ti": [2.9, 2.93, 2.95]}, "next_atom_beyond_those_A": 3.32, "Voronoi_volume_A3": 16.6, "from_the_nearest_Ti_site_A": 0.35, "Bader_charge_e": 1.58}, "antisites": ["Si on Ti, 4.7 Å from the empty site", "Ti on Si, 2.7 Å from the empty site"], "atoms_between_sites": ["Si"], "element_of_the_empty_site": "Ti", "emptiest_Ti_site_before_it_was_emptied": {"height_A": 0.41, "neighbours_A": {"Si": [2.55, 2.56, 2.6, 2.62, 2.62, 2.66, 2.67, 2.7, 2.74, 2.78], "Ti": [3.14, 3.16, 3.25, 3.25]}, "next_atom_beyond_those_A": 4.14, "Voronoi_volume_A3": 14.0}, "nearest_atom_to_that_site_now_A": 2.25, "Mg_to_that_A": 3.07, "host_atoms_well_off_their_sites": 3, "over_the_lowest_form_eV": {"r²SCAN": 3.53}}], "main_hops": [{"hop": 1, "between_forms": ["B", "D"], "atoms_that_move_A": [["Mg", 3.79]], "Mg_at_the_top": {"height_A": 0.39, "neighbours_A": {"Si": [2.47, 2.49, 2.54, 2.72, 2.94]}, "next_atom_beyond_those_A": 3.15, "Voronoi_volume_A3": 19.4, "Bader_charge_e": 1.59}, "top_over_its_two_ends_eV": {"r²SCAN": [2.86, 2.66]}, "top_over_the_lowest_form_eV": {"r²SCAN": 3.34}}, {"hop": 2, "between_forms": ["one that isn't listed", "B"], "atoms_that_move_A": [["Ti", 3.95]], "Ti_at_the_top": {"height_A": 0.14, "neighbours_A": {"Si": [2.4, 2.44, 2.57, 2.63, 2.88, 3.01], "Ti": [2.92]}, "next_atom_beyond_those_A": 3.08, "Voronoi_volume_A3": 17.7, "Bader_charge_e": 1.21}, "top_over_the_lowest_form_eV": {"r²SCAN": 3.82}}, {"hop": 3, "between_forms": ["A", "D"], "atoms_that_move_A": [["Ti", 3.97]], "Ti_at_the_top": {"height_A": 0.18, "neighbours_A": {"Si": [2.42, 2.42, 2.6, 2.62, 2.86, 2.98], "Ti": [2.97]}, "next_atom_beyond_those_A": 3.04, "Voronoi_volume_A3": 17.4, "Bader_charge_e": 1.22}, "top_over_its_two_ends_eV": {"r²SCAN": [3.82, 3.14]}, "top_over_the_lowest_form_eV": {"r²SCAN": 3.82}}, {"hop": 4, "between_forms": ["C", "E"], "atoms_that_move_A": [["Ti", 3.21]], "Ti_at_the_top": {"height_A": 1.55, "neighbours_A": {"Si": [2.46, 2.48, 2.48, 2.49, 2.68]}, "next_atom_beyond_those_A": 3.09, "Voronoi_volume_A3": 17.5, "Bader_charge_e": 1.24}, "top_over_its_two_ends_eV": {"r²SCAN": [3.25, 2.91]}, "top_over_the_lowest_form_eV": {"r²SCAN": 3.88}}, {"hop": 5, "between_forms": ["one that isn't listed", "one that isn't listed"], "atoms_that_move_A": [["Ti", 3.29]], "Ti_at_the_top": {"height_A": 3.85, "neighbours_A": {"Si": [2.42, 2.42, 2.47, 2.51]}, "next_atom_beyond_those_A": 2.88, "Voronoi_volume_A3": 17.8, "Bader_charge_e": 1.25}, "top_over_the_lowest_form_eV": {"r²SCAN": 4.45}}, {"hop": 6, "between_forms": ["G", "F"], "atoms_that_move_A": [["Mg", 2.79], ["Si", 0.97]], "Mg_at_the_top": {"height_A": 0.44, "neighbours_A": {"Si": [2.43, 2.49]}, "next_atom_beyond_those_A": 2.74, "Voronoi_volume_A3": 19.5, "Bader_charge_e": 1.55}, "top_over_its_two_ends_eV": {"r²SCAN": [0.98, 1.3]}, "top_over_the_lowest_form_eV": {"r²SCAN": 4.5}}], "lowest_route_along_[10-1]": {"hops_in_a_repeat": 11, "repeat_A": {"[10-1]": 4.88, "normal to [10-1]": 0.0}, "highest_hop": 4, "migration_barrier_eV": {"r²SCAN": 3.88, "PBEsol": 3.88, "RPBE": 3.57}}, "lowest_route_along_the_normal_to_[10-1]": {"hops_in_a_repeat": 31, "repeat_A": {"[10-1]": 3.51, "normal to [10-1]": 7.48}, "highest_hop": 6, "migration_barrier_eV": {"r²SCAN": 4.5, "PBEsol": 4.54, "RPBE": 4.17}}}], "result": {"in the perfect crystal": {"migration_barrier_eV": {"r²SCAN": 4.0, "PBEsol": 4.01, "RPBE": 3.72}}, "along [10-1]": {"migration_barrier_eV": {"r²SCAN": 3.88, "PBEsol": 3.88, "RPBE": 3.57}}, "along the normal to [10-1]": {"migration_barrier_eV": {"r²SCAN": 4.5, "PBEsol": 4.54, "RPBE": 4.17}}, "segregation_energy_eV_negative_if_bound": {"r²SCAN": -1.77, "PBEsol": -1.74, "RPBE": -1.64}, "easiest_top_over_the_lowest_state_in_the_perfect_crystal_eV": {"r²SCAN": 2.11, "PBEsol": 2.14, "RPBE": 1.92}, "easiest_direction_less_the_perfect_crystal_eV": {"r²SCAN": -0.12, "PBEsol": -0.13, "RPBE": -0.15}, "agreement": "The methods agree on the sign. In r²SCAN, PBEsol and RPBE the migration barrier is lower along the boundary. They span 0.03 eV, or 20% of the largest.", "with_the_segregation_energy_counted": {"about": "That difference plus the segregation energy is the change in the activation energy of the flux that this defect carries, while it's dilute and in equilibrium with the perfect crystal. A strongly bound one soon fills its sites, and then gains less. Another defect may carry more.", "easiest_direction_less_the_perfect_crystal_eV": {"r²SCAN": -1.89, "PBEsol": -1.86, "RPBE": -1.8}, "agreement": "The methods agree on the sign. In r²SCAN, PBEsol and RPBE that flux has a lower activation energy along the boundary. They span 0.09 eV, or 5% of the largest."}, "log10_rates": {"about": "The common logarithm of (kT/h) exp(−E/kT), per second, with that migration barrier as E. The prefactor is assumed, and entropies and correlation are left out, so it may be off by a few powers of ten. It's for a defect that is already there.", "at_100_C": {"easiest direction": {"r²SCAN": -39.5, "PBEsol": -39.5, "RPBE": -35.3, "spread": 4.2}, "perfect crystal": {"r²SCAN": -41.1, "PBEsol": -41.3, "RPBE": -37.4, "spread": 3.9}}, "at_400_C": {"easiest direction": {"r²SCAN": -15.9, "PBEsol": -15.9, "RPBE": -13.6, "spread": 2.3}, "perfect crystal": {"r²SCAN": -16.8, "PBEsol": -16.9, "RPBE": -14.7, "spread": 2.2}}}}, "structures": {"of": "Mg in place of Ti, with one Ti vacancy, at the boundary, relaxed in r²SCAN", "cell_A": [[6.2638, 7.4844, 0.0], [-3.5063, 7.4844, 0.0], [0.0, 0.0, 27.4326]], "boundary_at_z_A": 13.72, "symbols": "Si Si Si Si Si Si Si Si Si Si Si Si Si Si Si Si Ti Ti Ti Ti Ti Ti Ti Ti Si Si Si Si Si Si Si Si Si Si Si Si Si Si Si Si Si Si Si Si Si Si Si Si Si Si Si Si Si Si Si Si Si Si Si Si Si Si Si Si Si Si Si Si Si Si Si Si Si Si Si Si Si Si Si Si Si Si Si Si Si Si Si Si Si Si Si Si Si Si Si Si Si Si Si Si Si Si Si Si Ti Ti Ti Ti Ti Ti Ti Ti Ti Ti Ti Ti Ti Ti Ti Ti Ti Ti Ti Ti Ti Ti Ti Ti Ti Ti Ti Ti Ti Ti Ti Ti Ti Ti Ti Ti Ti Ti Mg", "lowest_form_A": [[5.22, 5.35, 0.4], [2.6, 0.58, 0.45], [0.2, 0.77, 0.92], [3.83, 3.39, 1.12], [1.33, 4.38, 25.55], [2.51, 1.89, 25.68], [2.54, 6.44, 25.9], [4.92, 1.69, 26.01], [6.6, 12.84, 0.4], [3.98, 8.06, 0.45], [1.58, 8.26, 0.92], [5.21, 10.88, 1.12], [2.71, 11.86, 25.55], [3.89, 9.37, 25.68], [3.92, 13.92, 25.9], [6.3, 9.17, 26.01], [1.4, 2.96, 0.41], [2.74, 5.87, 0.96], [4.99, 6.91, 25.63], [3.79, 4.06, 26.09], [2.78, 10.45, 0.41], [4.12, 13.36, 0.96], [6.37, 14.4, 25.63], [5.17, 11.55, 26.09], [2.58, 1.94, 2.66], [1.45, 4.5, 2.73], [3.88, 4.83, 3.23], [2.68, 7.37, 3.3], [1.41, 5.99, 4.96], [3.77, 1.04, 5.01], [1.32, 1.36, 5.5], [5.03, 3.89, 5.57], [3.76, 2.5, 7.23], [2.58, 5.05, 7.31], [5.02, 5.38, 7.79], [2.48, 0.43, 7.88], [2.58, 6.51, 9.49], [4.89, 1.54, 9.59], [2.5, 1.91, 10.03], [1.32, 4.44, 10.13], [4.9, 3.22, 11.8], [3.72, 5.66, 11.98], [4.04, 1.0, 12.22], [1.32, 5.88, 12.3], [1.07, 2.12, 14.16], [3.67, 6.92, 14.18], [6.08, 6.7, 14.66], [2.44, 4.1, 14.84], [3.7, 5.55, 16.39], [4.84, 2.99, 16.42], [2.39, 2.66, 16.93], [3.59, 0.12, 17.01], [4.85, 1.5, 18.67], [2.5, 6.47, 18.72], [4.95, 6.12, 19.22], [1.23, 3.59, 19.28], [2.51, 4.99, 20.93], [3.68, 2.46, 21.01], [1.24, 2.11, 21.51], [3.77, 7.07, 21.58], [3.66, 0.98, 23.25], [1.36, 5.95, 23.27], [3.81, 5.59, 23.77], [4.94, 3.07, 23.84], [3.96, 9.43, 2.66], [2.82, 11.98, 2.73], [5.26, 12.31, 3.23], [4.06, 14.85, 3.3], [2.79, 13.47, 4.96], [5.14, 8.52, 5.01], [2.7, 8.85, 5.51], [6.41, 11.38, 5.57], [5.13, 9.98, 7.22], [3.96, 12.52, 7.29], [6.4, 12.87, 7.81], [3.86, 7.91, 7.88], [3.97, 13.97, 9.44], [6.22, 9.06, 9.52], [3.82, 9.35, 10.15], [2.7, 11.92, 10.11], [6.27, 10.65, 11.86], [5.13, 13.07, 12.01], [4.6, 8.37, 12.24], [2.68, 13.24, 12.31], [2.39, 9.53, 13.98], [5.06, 14.38, 14.23], [7.46, 14.18, 14.65], [3.8, 11.56, 14.85], [5.07, 13.02, 16.38], [6.2, 10.48, 16.45], [3.77, 10.14, 16.93], [4.96, 7.61, 17.0], [6.23, 8.98, 18.68], [3.88, 13.94, 18.73], [6.33, 13.6, 19.22], [2.61, 11.07, 19.28], [3.89, 12.48, 20.93], [5.05, 9.94, 21.02], [2.62, 9.59, 21.51], [5.15, 14.56, 21.58], [5.04, 8.47, 23.25], [2.73, 13.43, 23.28], [5.18, 13.08, 23.77], [6.32, 10.56, 23.84], [5.13, 6.97, 2.62], [5.03, 2.37, 3.24], [2.59, 3.51, 4.99], [3.86, 6.38, 5.53], [0.04, 0.02, 7.25], [1.31, 2.9, 7.85], [3.75, 4.05, 9.54], [5.03, 6.9, 10.15], [2.46, 3.41, 12.38], [4.86, 4.52, 14.12], [3.54, 1.62, 14.69], [1.14, 0.51, 16.35], [1.25, 5.13, 16.96], [3.67, 3.98, 18.7], [2.41, 1.11, 19.26], [6.22, 7.46, 20.98], [4.95, 4.6, 21.55], [2.51, 3.46, 23.24], [1.23, 0.6, 23.86], [6.51, 14.45, 2.62], [6.4, 9.86, 3.24], [3.97, 11.0, 4.99], [5.24, 13.86, 5.53], [1.42, 7.51, 7.26], [2.68, 10.37, 7.86], [5.13, 11.51, 9.55], [6.39, 14.38, 10.16], [3.84, 10.93, 12.39], [6.24, 12.01, 14.14], [4.91, 9.12, 14.67], [2.52, 8.01, 16.32], [2.62, 12.61, 16.96], [5.05, 11.46, 18.7], [3.79, 8.6, 19.26], [7.59, 14.95, 20.98], [6.33, 12.08, 21.55], [3.88, 10.95, 23.24], [2.61, 8.09, 23.86], [1.18, 0.58, 11.89]], "top_of_the_easiest_route_A": [[5.22, 5.35, 0.4], [2.6, 0.58, 0.45], [0.2, 0.77, 0.92], [3.83, 3.39, 1.12], [1.33, 4.38, 25.55], [2.51, 1.89, 25.68], [2.54, 6.44, 25.9], [4.92, 1.69, 26.01], [6.6, 12.84, 0.4], [3.98, 8.06, 0.45], [1.58, 8.26, 0.92], [5.21, 10.88, 1.12], [2.71, 11.86, 25.55], [3.89, 9.37, 25.68], [3.92, 13.92, 25.9], [6.3, 9.17, 26.01], [1.4, 2.96, 0.41], [2.74, 5.87, 0.96], [4.99, 6.91, 25.63], [3.79, 4.06, 26.09], [2.78, 10.45, 0.41], [4.12, 13.36, 0.96], [6.37, 14.4, 25.63], [5.17, 11.55, 26.09], [2.59, 1.95, 2.66], [1.46, 4.5, 2.72], [3.9, 4.83, 3.21], [2.69, 7.37, 3.27], [1.44, 6.0, 4.95], [3.79, 1.04, 5.0], [1.35, 1.38, 5.48], [5.06, 3.9, 5.53], [3.79, 2.52, 7.18], [2.62, 5.08, 7.27], [5.07, 5.41, 7.75], [2.52, 0.44, 7.84], [2.61, 6.48, 9.44], [5.0, 1.64, 9.62], [2.56, 1.97, 10.02], [1.34, 4.45, 10.13], [4.81, 3.49, 11.72], [3.67, 5.77, 12.0], [4.2, 1.09, 12.1], [1.27, 5.89, 12.28], [0.85, 2.01, 13.9], [3.55, 7.01, 14.12], [5.94, 6.66, 14.76], [2.39, 4.17, 14.83], [3.66, 5.52, 16.41], [4.78, 2.99, 16.52], [2.31, 2.65, 17.0], [3.52, 0.06, 17.12], [4.8, 1.5, 18.7], [2.46, 6.44, 18.77], [4.92, 6.11, 19.26], [1.2, 3.58, 19.32], [2.48, 4.99, 20.96], [3.65, 2.44, 21.04], [1.22, 2.1, 21.54], [3.75, 7.07, 21.6], [3.65, 0.98, 23.26], [1.34, 5.94, 23.3], [3.79, 5.59, 23.78], [4.93, 3.07, 23.85], [3.97, 9.43, 2.66], [2.84, 11.98, 2.72], [5.27, 12.32, 3.22], [4.07, 14.85, 3.28], [2.82, 13.48, 4.94], [5.17, 8.52, 4.98], [2.72, 8.85, 5.47], [6.44, 11.39, 5.54], [5.19, 9.98, 7.19], [4.01, 12.53, 7.27], [6.45, 12.88, 7.77], [3.91, 7.89, 7.81], [4.01, 14.0, 9.48], [6.4, 9.05, 9.55], [3.98, 9.31, 9.81], [2.74, 11.9, 10.01], [6.16, 10.64, 11.78], [5.1, 12.92, 11.89], [5.43, 8.36, 12.42], [2.74, 13.35, 12.34], [2.4, 9.58, 14.48], [4.86, 14.28, 14.1], [7.41, 14.14, 14.7], [3.78, 11.59, 14.78], [5.01, 13.02, 16.39], [6.16, 10.46, 16.48], [3.72, 10.15, 16.98], [4.91, 7.59, 17.08], [6.2, 8.99, 18.7], [3.85, 13.93, 18.75], [6.29, 13.6, 19.26], [2.58, 11.07, 19.32], [3.86, 12.47, 20.96], [5.03, 9.93, 21.04], [2.59, 9.59, 21.54], [5.13, 14.55, 21.6], [5.03, 8.46, 23.26], [2.72, 13.42, 23.29], [5.17, 13.07, 23.78], [6.31, 10.55, 23.85], [5.14, 6.97, 2.62], [5.04, 2.37, 3.22], [2.62, 3.52, 4.97], [3.88, 6.38, 5.49], [0.1, 0.04, 7.22], [1.35, 2.92, 7.8], [3.78, 4.09, 9.46], [5.09, 6.94, 10.14], [1.56, 0.55, 11.79], [2.42, 3.44, 12.36], [4.83, 4.49, 14.12], [1.07, 0.48, 16.38], [1.2, 5.11, 16.95], [3.64, 3.97, 18.73], [2.38, 1.1, 19.29], [6.2, 7.46, 21.01], [4.93, 4.58, 21.57], [2.49, 3.46, 23.26], [1.21, 0.6, 23.88], [6.52, 14.46, 2.62], [6.42, 9.86, 3.22], [4.0, 11.0, 4.98], [5.26, 13.88, 5.52], [1.46, 7.54, 7.26], [2.73, 10.38, 7.77], [5.18, 11.51, 9.5], [6.42, 14.38, 10.12], [3.22, 9.47, 12.16], [6.22, 11.98, 14.14], [4.84, 9.12, 14.79], [2.46, 7.96, 16.45], [2.58, 12.6, 17.01], [5.02, 11.45, 18.75], [3.75, 8.59, 19.27], [7.57, 14.94, 21.01], [6.31, 12.07, 21.57], [3.87, 10.94, 23.26], [2.59, 8.08, 23.88], [3.35, 1.6, 14.66]]}, "notes_on_the_results": {"doubts": ["For Mg in place of Ti, with one Ti vacancy, at the boundary: in this narrow cell it can travel through its periodic image, by a closed row of displaced atoms or by leaving a part of itself behind, which is no lone defect's route. Such forms, and the hops whose proposed paths do so, were set aside. ", "For Mg in place of Ti, with one Ti vacancy, at the boundary: at its highest point along the normal to [10-1] the two sides have sheared by 0.4 Å, which one defect couldn't do to a wide boundary, so that barrier may depend on the cell's width.", "For Mg in place of Ti, with one Ti vacancy, at the boundary: its route along [10-1] passes a form with an atom on another element's site, and such routes weren't sought systematically.", "For Mg in place of Ti, with one Ti vacancy, at the boundary: its route along the normal to [10-1] passes a form with an atom on another element's site, and such routes weren't sought systematically."]}, "run_times": ["search for forms and paths on the learned potential PET-MAD, 2 runs (143 atoms): 2,237 to 6,702 s each on 16 vCPUs (AMD EPYC).", "r²SCAN relaxations of forms, paths and saddles in the DFT code, 29 runs (143 atoms): 15 to 356 s each on one H100.", "force constants on the learned potential PET-MAD, from which DFT's optimiser starts, 26 runs (143 atoms): 34 to 372 s each on 8 vCPUs (AMD EPYC, Intel Xeon).", "search for forms and paths on the learned potential PET-MAD, 30 runs (95 to 143 atoms): 2 to 2,436 s each on 8 vCPUs (AMD EPYC, Intel Xeon).", "r²SCAN single point, with a search for lower electronic states, in the DFT code, 13 runs (143 atoms): 28 to 46 s each on one H100.", "PBEsol stresses of the perfect crystal, for its lattice, in the DFT code (6 atoms): 76 s on 16 vCPUs (AMD EPYC).", "PBEsol single point, with a search for lower electronic states, in the DFT code, 4 runs (143 atoms): 18 to 27 s each on one H100.", "RPBE stresses of the perfect crystal, for its lattice, in the DFT code (6 atoms): 59 s on 16 vCPUs (AMD EPYC).", "RPBE single point, with a search for lower electronic states, in the DFT code, 4 runs (143 atoms): 18 to 28 s each on one H100.", "r²SCAN single point, with a search for lower electronic states, in the DFT code (144 atoms): 28 s on one H200.", "PBEsol single point, with a search for lower electronic states, in the DFT code (144 atoms): 19 s on one H200.", "RPBE single point, with a search for lower electronic states, in the DFT code (144 atoms): 22 s on one H200.", "r²SCAN relaxations of forms, paths and saddles in the DFT code, 12 runs (95 atoms): 81 to 1,117 s each on 8 vCPUs (AMD EPYC 9755).", "r²SCAN single point, with a search for lower electronic states, in the DFT code, 7 runs (95 to 96 atoms): 278 to 431 s each on 8 vCPUs (AMD EPYC, AMD EPYC 9755).", "PBEsol single point, with a search for lower electronic states, in the DFT code, 4 runs (95 to 96 atoms): 115 to 194 s each on 8 vCPUs (AMD EPYC, AMD EPYC 9755).", "RPBE single point, with a search for lower electronic states, in the DFT code, 4 runs (95 to 96 atoms): 99 to 186 s each on 8 vCPUs (AMD EPYC, AMD EPYC 9755)."]}